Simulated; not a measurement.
{"formula": "AgAu2", "space_group": "Immm", "property": "optical response and colour of a metal", "method": {"name": "r²SCAN", "program": "dft", "known_error": "In our tests on 21 metals, its reflectance near 633 nm missed the measured one by 4 percentage points in the median, but by 19 to 28 in copper, TiN and AuAl₂, and in an earlier test by 38 in VN."}, "notes": ["The spectrum is that of independent particles, without local fields or spin–orbit coupling. The free electrons' damping isn't calculated, but taken as 0.1 eV. The transitions between bands are smeared by 0.1 eV, and their lifetimes, which would smooth peaks and dips, are left out.", "A reflectance is a flat surface's at normal incidence, and the colour is that of its mirror reflection in daylight. They and ε are means over polarisations. The film is free-standing and has that mean ε, and the sunlight is AM1.5G. The sphere is far smaller than the wavelength, and a value for a range is a mean over photon energy.", "r²SCAN puts the filled d bands of Ag and Au too high, so any transitions from them begin too low, in a true metal by some tenths of an eV.", "The lowest plasmon is taken as the first energy at which ε₁ rises through zero with an ε₂ under 2, or under 5 if that zero is sharp. The strongest peak of energy loss can lie far higher. Over 8 eV ε₁ often grazes zero, so the plasmon can be many eV wide, and another zero could have counted. Its energy hasn't been tested against measurement."], "values": {"unscreened_plasma_energy_of_free_electrons_eV": 8.39, "least_unscreened_plasma_energy_over_polarisations_eV": 7.92, "polarisation_of_plasmon_and_onset": "none, as they are those of the mean ε", "lowest_plasmon_eV": 21.43, "interband_onset_eV": null, "reflectance_percent": {"450 nm": 40, "550 nm": 83, "633 nm": 92, "650 nm": 92}, "permittivity_at_633_nm": {"ε1": -14, "ε2": 2.4}, "interband_ε2": {"0.5 eV": 30, "0.75 eV": 21, "1 eV": 17, "1.25 eV": 6.5, "1.5 eV": 3.5, "2 eV": 1.4, "3 eV": 6.8, "5 eV": 4.5}, "plasmonic_quality_−ε1/ε2_at_633_nm": 5.7, "colour_CIELAB": {"L*": 91, "a*": 3, "b*": 36, "C*": 36}, "sunlight_absorbed_by_an_opaque_piece_percent": 19, "daylight_through_a_10_nm_film_percent": 64, "width_of_hyperbolic_range_eV": 0.0, "absorption_of_a_small_sphere_in_water_um2_per_um3": {"400 to 700 nm": 36, "700 to 1350 nm": 0.96}, "mean_interband_ε2_from_800_to_2500_nm": 15}, "structure": {"cell": {"a": 2.885, "b": 4.16, "c": 8.716}, "sites": [["Ag", "2a", 0, 0, 0], ["Au", "4i", 0, 0, 0.3339]], "relaxed_in": "r²SCAN", "starting_structure": "a calculated one from the Alexandria database"}, "ground_state": {"method": "r²SCAN", "program": "dft", "energy_above_hull_meV_per_atom": 4, "magnetic_order": "none"}, "notes_on_the_results": {"notes": ["The DFT code found the electrons' ground state again for the spectrum, with its own PAW datasets, at the structure that an earlier build had relaxed. The spectrum's ε₁ includes, at each photon energy, the part from the empty bands above those that are summed, and from the atoms' cores where their datasets allow that.", "The free electrons' plasma energy is 8.39 eV (8.8 along a, 7.9 along b and 8.4 along c). The mean ε₁ first rises through zero at 5.73 eV, but with an ε₂ of 3.5 that is too damped to count as a plasmon. With such a loss a zero counts only if its width is under a fifth of its energy, and this one's width is 4.64 eV. The lowest zero that is sharp, or has little loss, is the plasmon at 21.43 eV.", "Up to 8 eV, the mean ε₂ of the transitions between bands has a local peak of 7.0 at 3.6 eV. It is already over 1 at 0.3 eV, the lowest energy that is looked at, so no onset is given. A clear window, in which it stays under 1 just above the plasmon, is looked for only where the plasmon lies under 5 eV.", "At 633 nm, depending on the polarisation, it reflects 95% along a, 89% along b and 92% along c, a contrast of 6 points.", "Between 0.5 and 5 eV, a small sphere of it in water absorbs with its most prominent peak at 2.38 eV, where its cross-section for each volume is 89 μm² per μm³ and ε is −4.2 + 2.3i for the polarisation that absorbs most. The sphere's plasmon needs ε₁ near −3.5 and a small ε₂.", "From 3.24 eV to 3.50 eV, ε₁ is negative for one polarisation and positive for another. But to count as hyperbolic it has to be larger in size than ε₂ in both, and no such range is 0.05 eV wide. Within that stretch it comes nearest at 3.36 eV, where ε is −2.2 + 7.1i along a, −0.86 + 7.0i along b and 0.30 + 7.1i along c."]}, "run_times": {"this_property": ["r²SCAN single point with independent-particle optics (3 atoms, 1,125 k-points, 18 empty bands, k·p interpolation between the k-points): 29 s on 16 vCPUs (Intel Xeon)."]}}